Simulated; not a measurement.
{"formula": "VCoSi", "space_group": "P2_1/m", "property": "orbital make-up of the electronic states", "method": {"name": "r²SCAN, with Löwdin's projections of the states", "program": "our DFT code", "known_error": "In our tests on 61 crystals, our DFT code and VASP agreed within 0.05 eV on a centre and 1 point on a share nine times in ten, but another choice of orbitals often changes a share by 10 to 60% of itself, and typically moves a centre by 0.1 eV, or by 0.3 for an early metal's d and 0.7 for a metal's p."}, "notes": ["Our DFT code projects the states on free atoms' orbitals, made orthogonal by Löwdin's method, and our own script averages over energy, so counts and shares are approximate.", "A shell's centre is the mean energy of the middle 80% of its filled states, over all its element's atoms, and its marks are the means around their 10% and 90% points. Its count includes its share of the bonds, so a formally empty shell has one too.", "Energies are from the Fermi level, and states are counted down to −12 eV, or −17 for V 3d and Si 3p. A shell may have gaps between its marks, so its centre is a mean and needn't be a level. Weight in a distant band can pull a mark far out, and the centre too.", "Densities of states are of both spins, and are converged to about 5%, except beside narrow peaks and in dips. Those at the Fermi level are averaged over about 0.1 eV, so beside a steep edge they take in its tail.", "The rest of the states lies in shells that aren't named, such as most elements' outer s, or in no orbital, as between the atoms. Most metals' empty p shells aren't projected on, so their neighbours' counts and shares take in part of that weight.", "The remaining notes are on the crystal's structure and ground state.", "r²SCAN puts the magnetic metals Cr, Fe and Co too low in energy beside many of their compounds, so one that has been made can seem unstable, most of all where that element is among its competing phases.", "r²SCAN can give a metal moments that are too large, or that the real one lacks, and can choose the wrong order."], "values": {"filled_shells": {"V 3d": {"electrons_per_atom": 4.0, "centre_eV": -2.03, "lower_mark_eV": -5.0, "upper_mark_eV": -0.4}, "Co 3d": {"electrons_per_atom": 8.0, "centre_eV": -2.14, "lower_mark_eV": -4.2, "upper_mark_eV": -0.7}, "Si 3p": {"electrons_per_atom": 3.1, "centre_eV": -4.0, "lower_mark_eV": -6.2, "upper_mark_eV": -1.6}}, "states_at_the_fermi_level_per_eV_per_atom": 0.44, "mean_states_per_eV_per_atom_in_ranges_from_the_fermi_level": {"−1.5 to 0 eV": 1.05, "−0.3 to 0 eV": 0.68, "0 to 0.3 eV": 0.46, "0 to 1.5 eV": 0.92}, "shares_at_the_fermi_level_percent": {"V 3d": 54, "Co 3d": 37, "Si 3p": 5, "the rest": 5}, "states_at_the_fermi_level_per_eV_per_atom_of_its_element": {"V 3d": 0.7, "Co 3d": 0.49, "Si 3p": 0.061}}, "structure": {"cell": {"a": 5.933, "b": 3.547, "c": 10.161, "beta": 90.34}, "sites": [["V", "2e", 0.0147, 0.25, 0.2047], ["V", "2e", 0.5259, 0.25, 0.1218], ["V", "2e", 0.6598, 0.25, 0.4207], ["Co", "2e", 0.0087, 0.25, 0.5899], ["Co", "2e", 0.1418, 0.25, 0.9596], ["Co", "2e", 0.6405, 0.25, 0.705], ["Si", "2e", 0.2356, 0.25, 0.4122], ["Si", "2e", 0.2711, 0.25, 0.7498], ["Si", "2e", 0.7642, 0.25, 0.9181]], "relaxed_in": "r²SCAN", "starting_structure": "a calculated one from the Alexandria database"}, "ground_state": {"method": "r²SCAN", "program": "our DFT code", "energy_above_hull_meV_per_atom": 30, "magnetic_order": "antiferromagnetic"}, "notes_on_the_results": {"notes": ["Within 1.5 eV of the Fermi level the density of states, per eV and atom and averaged over about 0.1 eV, is highest (1.39) at −1.20 eV. It stays above half of that from −2.88 to −0.18 eV, which reaches beyond those 1.5 eV. Within 1.5 eV of the Fermi level it is lowest (0.42) at +0.05 eV.", "The remaining notes are on the crystal's structure and ground state.", "The crystal lies 30 meV per atom above another structure of this formula, a measured one (COD 8102916) in space group Pnma."]}, "run_times": {"this_property": ["Our DFT code, r²SCAN single point with density of states (18 atoms, 240 k-points, 1,463-point k-mesh for the density of states, spin-polarised): 13 min on 16 vCPUs (Intel Xeon)."]}}